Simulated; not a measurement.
{"molecule": "Zr(NEt2)2", "what": "How bis(diethylamido)zirconium ionises, takes up an electron and breaks into ions, in the gas", "formula": "C8H20N2Zr", "ligands": {"NEt2": "diethylamido"}, "about": "Each species is calculated as one molecule in vacuum, in its lowest form found. Molecules are chosen to fill series, and some have never been made.", "series": ["The ions of M(NEt2)2, in the gas", "The ions of ZrX2, in the gas", "The ions of Zr(NEt2)ₙ, in the gas", "Ions by the loss of NEt2 from M(NEt2)2, in the gas", "Ions by the loss of X from ZrX2, in the gas", "Ions by the loss of NEt2 from Zr(NEt2)ₙ, in the gas"], "method": {"program": "PySCF 2.15.1, with density fitting. Our own code converges most of its orbitals, by direct minimisation, moves the atoms, and does some of its sums in a faster order.", "structures": "Relaxed in ωB97X-D3(BJ) and def2-TZVP (def2-SVP on C and H past 12 atoms), with core potentials beyond Kr, and with diffuse s and p functions for an anion. Differences of its forces gave the harmonic vibrations. Hirshfeld's charges and spins rest on spherical, spin-restricted Hartree–Fock atoms in their ground configurations, with fractional fillings.", "search": "A neutral's shapes, conformers and spins were searched with the learned potential OrbMol-v2, and then with DFT. Each ion was relaxed in its likely spins, first in def2-SVP, from the neutral's structure, from forms that the potential proposed and, with up to 8 atoms, from stretched and bent ones. It's the lowest form that any start reached, even if its bonds changed. Other isomers weren't searched for, and may lie lower.", "energies": "Differences of single points on those structures, with all electrons and scalar relativity (X2C), in x2c-TZVPPall with diffuse s, p and d functions (on H, x2c-TZVPall with a diffuse s). Each electronic state is the lowest found in ωB97X-D3(BJ), and the other methods start from it. Open shells are unrestricted, and so is a singlet where that was found to lower it. The main method is ωB97M-V, whose VV10 term is added after convergence, and B2GP-PLYP is a double hybrid. Each species has the spin that is lowest in ωB97M-V, unless all three other functionals put another lower. PBE0, and r²SCAN more so, tend to spread a hole or an extra electron too widely, which makes such ions too stable. An anion counts only if it holds its electron, in ωB97M-V and at its own structure, since the energy of one that doesn't depends on the basis.", "shared_terms": "Every method's value includes the same spin–orbit shift, from two-component X2C with Boettger's screening, in a split-valence basis, with 30% exact and 70% non-collinear Slater exchange, whose spin part is scaled where a transition metal's spin would otherwise change. In tests that scaling itself lowered a state by up to 0.14 eV (2% of an ionisation energy), and which states had it isn't recorded. The shift can also miss much of a degenerate level's lowering, which matters most in small radicals of heavy metals. Adiabatic values and thresholds are for 0 K, with the same unscaled zero-point energies. Vertical ones have none. An affinity is positive where the anion lies below the neutral.", "neutrals_whose_search_was_refined_in_PBE0-D3(BJ)_in_dft": ["NEt2"]}, "checks_against_measurements": ["On 24 measured vertical ionisation energies of transition metals' compounds (d⁰ and d¹⁰ halides and oxides, metallocenes and two carbonyls), ωB97M-V is off by a mean of 0.22 eV (2.3%), which passes the limit of 5% that was set beforehand, as do its trends. It had no case like this one, so this counts as unchecked.", "On 23 measured adiabatic ionisation energies of transition metals' compounds (small oxides, carbonyls, Cp compounds and three monofluorides), ωB97M-V is off by a mean of 0.22 eV (2.9%), which passes the limit of 5% that was set beforehand, as do its trends. It had no case like this one, so this counts as unchecked.", "On 36 measured adiabatic electron affinities of transition metals' compounds (mostly oxides and carbonyls, with only two halides), ωB97M-V is off by a mean of 0.20 eV (9.8%), which passes the limit of 12% that was set beforehand, as do its trends. It had no case like this one, so this counts as unchecked.", "On 14 measured vertical detachment energies (two thirds of them of metal halides' closed-shell anions), ωB97M-V is off by a mean of 0.13 eV (2.7%), but that is too few to judge. It gave no value for 1 more. Its mean signed error is -2.0%, and its largest is 0.22 eV. Its differences between related molecules are 17% off, and 5 of the 5 that are clearly not zero have the right sign. The other methods' mean errors are PBE0-D3(BJ) 11.1% on 14, r²SCAN-D4 15.0% on 14, B2GP-PLYP-D3(BJ) 5.4% on 14, CCSD(T) 1.2% on 14.", "On 16 measured thresholds of dissociative ionisation (of halomethanes, three hydrides and three carbonyls), ωB97M-V is off by a mean of 0.25 eV (2.1%), which passes the limit of 3% that was set beforehand, as do its trends. It had no case like this one, so this counts as unchecked.", "Vertical affinities and the other thresholds have no check of their own."], "check_of_the_search": "120 of these molecules, of up to 25 atoms, were drawn at random and calculated again from other starts, with twice the search. Of 63 main-group ones, 59 kept their ionisation energies and adiabatic affinity within 0.05 eV (about 0.5% of an ionisation energy), and in 1 a value changed by over 0.2 eV or only one search found the ion. Of 57 with a transition metal, 54 kept their ionisation energies and adiabatic affinity within 0.05 eV (about 0.5% of an ionisation energy), and in none a value changed by over 0.2 eV or only one search found the ion.", "check_in_a_second_code": "Psi4 1.11 repeated ωB97M-V's single points for 56 small molecules drawn at random, from its own first guess and with no search for the electronic state. Of 99 adiabatic ionisation energies and affinities, 88 agree within 0.02 eV (about 0.2% of an ionisation energy, or 1% of an affinity), and 9 differ by over 0.1 eV. In 8 of those Psi4's total energies are the higher, as they would be if it stopped in a higher state. The median difference is 0.3 meV. ", "doubts": ["Some of these results are doubtful; see the notes after them."], "ionisation": {"vertical_ionisation_energy": {"eV": {"ωB97M-V": 5.45, "PBE0-D3(BJ)": 5.36, "r²SCAN-D4": 5.35, "B2GP-PLYP-D3(BJ)": 5.39}, "agreement": "They agree on its sign, and span 0.10 eV (2% of ωB97M-V's).", "of_which_eV": {"spin–orbit": 0.0}}, "adiabatic_ionisation_energy": {"the_ion_is": "rearranged", "eV": {"ωB97M-V": 5.01, "PBE0-D3(BJ)": 4.94, "r²SCAN-D4": 4.95, "B2GP-PLYP-D3(BJ)": 4.88}, "agreement": "They agree on its sign, and span 0.13 eV (3% of ωB97M-V's).", "of_which_eV": {"zero-point": 0.03, "spin–orbit": 0.0}}, "the_ion's_relaxation_from_the_neutral's_structure_in_ωB97M-V_eV": -0.47, "the_orbital_that_is_emptied_in_ωB97M-V": {"percent_on": {"Zr 4d": 47, "Zr 5s": 43, "beyond the free atoms' filled and partly filled shells": 4}, "rms_radius_Å": 1.9, "note": "One of the two states is a broken-symmetry singlet, which can make this orbital too local.", "without_that_electron_it_is_a": "doublet"}, "notes": ["Zr(NEt2)2⁺ has 2 new Zr–C contacts at a bonding distance (2.63 Å).", "A spectrum is unlikely to show the adiabatic value, since that form is so unlike the neutral, and a barrier may lie between them.", "In the search's def2-SVP, the lowest form with the neutral's bonds is a doublet 0.5 eV higher, which may not be a minimum."]}, "attachment": {"vertical_electron_affinity": {"eV": {"ωB97M-V": 0.19, "PBE0-D3(BJ)": 0.21, "r²SCAN-D4": 0.23, "B2GP-PLYP-D3(BJ)": 0.11}, "agreement": "They agree on its sign, and span 0.12 eV (63% of ωB97M-V's).", "of_which_eV": {"spin–orbit": 0.0}}, "adiabatic_electron_affinity": {"eV": {"ωB97M-V": 0.35, "PBE0-D3(BJ)": 0.33, "r²SCAN-D4": 0.35, "B2GP-PLYP-D3(BJ)": 0.28}, "agreement": "They agree on its sign, and span 0.07 eV (20% of ωB97M-V's).", "of_which_eV": {"zero-point": 0.06, "spin–orbit": 0.0}}, "anion's_vertical_detachment_energy": {"eV": {"ωB97M-V": 0.48, "PBE0-D3(BJ)": 0.32, "r²SCAN-D4": 0.3, "B2GP-PLYP-D3(BJ)": 0.32}, "agreement": "They agree on its sign, and span 0.18 eV (38% of ωB97M-V's).", "of_which_eV": {"spin–orbit": 0.0}}, "the_ion's_relaxation_from_the_neutral's_structure_in_ωB97M-V_eV": -0.1, "the_extra_electron's_orbital_in_the_relaxed_anion_in_ωB97M-V": {"percent_on": {"Zr 5s": 56, "Zr 4d": 28, "beyond the free atoms' filled and partly filled shells": 12}, "rms_radius_Å": 2.7, "without_that_electron_it_is_a": "triplet"}}, "breaking": {"a_threshold_is": "The least energy that an electron has to bring, for two parts at rest in their lowest forms. An ion can appear later than that, since no barrier or rate of breaking is calculated, and attachment happens only at the molecule's resonances, which aren't calculated either. A negative threshold means that the step gives out energy. To break a bond into neutrals or an ion pair, an electron usually has to excite the molecule first, which can take several eV more than the energy given. Only the breaks that are listed were calculated, and another, such as one within a ligand or the loss of H2 or HX, may need less.", "breaks": [{"parts": [{"species": "Zr(NEt2)", "name": "(diethylamido)zirconium", "spins": {"Zr(NEt2)": "doublet", "Zr(NEt2)⁺": "triplet", "Zr(NEt2)⁻": "triplet"}, "in_ωB97M-V_eV": {"adiabatic ionisation energy, to Zr(NEt2)⁺ (rearranged)": 5.56, "adiabatic electron affinity": 0.45}, "notes": ["Zr(NEt2)⁺ has 1 new Zr–C contact at a bonding distance (2.59 Å) and 1 new Zr–H contact at a bonding distance (2.26 Å)."]}, {"species": "NEt2", "name": "diethylaminyl radical", "spins": {"NEt2": "doublet", "NEt2⁺": "singlet", "NEt2⁻": "singlet"}, "in_ωB97M-V_eV": {"adiabatic ionisation energy, to NEt2⁺ (rearranged)": 5.09, "adiabatic electron affinity": 0.66}, "notes": ["NEt2⁺ has 1 stretched or broken C–H bond (1.97 Å) and 1 new N–H contact at a bonding distance (1.02 Å).", "In the search's def2-SVP, the lowest form with the neutral's bonds is a triplet 3.6 eV higher, which may not be a minimum."]}], "thresholds": [{"bond dissociation energy at 0 K": "Zr(NEt2)2 → Zr(NEt2) + NEt2", "eV": {"ωB97M-V": 3.78, "PBE0-D3(BJ)": 3.88, "r²SCAN-D4": 3.84, "B2GP-PLYP-D3(BJ)": 3.91}, "agreement": "They agree on its sign, and span 0.13 eV (3% of ωB97M-V's).", "of_which_eV": {"zero-point": -0.1, "spin–orbit": -0.02}}, {"dissociative ionisation": "e⁻ + Zr(NEt2)2 → Zr(NEt2)⁺ (rearranged) + NEt2 + 2 e⁻", "eV": {"ωB97M-V": 9.35, "PBE0-D3(BJ)": 9.17, "r²SCAN-D4": 9.12, "B2GP-PLYP-D3(BJ)": 9.36}, "agreement": "They agree on its sign, and span 0.24 eV (3% of ωB97M-V's).", "of_which_eV": {"zero-point": -0.1, "spin–orbit": 0.0}, "dissociation_energy_of_Zr(NEt2)2⁺_into_these_in_ωB97M-V_eV": 4.34}, {"dissociative ionisation": "e⁻ + Zr(NEt2)2 → Zr(NEt2) + NEt2⁺ (rearranged) + 2 e⁻", "eV": {"ωB97M-V": 8.88, "PBE0-D3(BJ)": 9.05, "r²SCAN-D4": 9.1, "B2GP-PLYP-D3(BJ)": 8.98}, "agreement": "They agree on its sign, and span 0.22 eV (2% of ωB97M-V's).", "of_which_eV": {"zero-point": 0.02, "spin–orbit": -0.02}, "dissociation_energy_of_Zr(NEt2)2⁺_into_these_in_ωB97M-V_eV": 3.87}, {"dissociative attachment": "e⁻ + Zr(NEt2)2 → Zr(NEt2)⁻ + NEt2", "eV": {"ωB97M-V": 3.34, "PBE0-D3(BJ)": 3.32, "r²SCAN-D4": 3.22, "B2GP-PLYP-D3(BJ)": 3.58}, "agreement": "They agree on its sign, and span 0.36 eV (11% of ωB97M-V's).", "of_which_eV": {"zero-point": -0.15, "spin–orbit": -0.01}, "dissociation_energy_of_Zr(NEt2)2⁻_into_these_in_ωB97M-V_eV": 3.69}, {"dissociative attachment": "e⁻ + Zr(NEt2)2 → Zr(NEt2) + NEt2⁻", "eV": {"ωB97M-V": 3.12, "PBE0-D3(BJ)": 3.3, "r²SCAN-D4": 3.24, "B2GP-PLYP-D3(BJ)": 3.24}, "agreement": "They agree on its sign, and span 0.18 eV (6% of ωB97M-V's).", "of_which_eV": {"zero-point": -0.18, "spin–orbit": -0.02}, "dissociation_energy_of_Zr(NEt2)2⁻_into_these_in_ωB97M-V_eV": 3.47}, {"ion pair": "e⁻ + Zr(NEt2)2 → Zr(NEt2)⁻ + NEt2⁺ (rearranged) + e⁻", "eV": {"ωB97M-V": 8.43, "PBE0-D3(BJ)": 8.49, "r²SCAN-D4": 8.48, "B2GP-PLYP-D3(BJ)": 8.65}, "agreement": "They agree on its sign, and span 0.22 eV (3% of ωB97M-V's).", "of_which_eV": {"zero-point": -0.02, "spin–orbit": -0.01}}]}], "notes": ["In ωB97M-V the lowest dissociative ionisation here is e⁻ + Zr(NEt2)2 → Zr(NEt2) + NEt2⁺ (rearranged) + 2 e⁻, at 8.88 eV. It's the lowest in the other methods too.", "In ωB97M-V the lowest dissociative attachment here is e⁻ + Zr(NEt2)2 → Zr(NEt2) + NEt2⁻, at 3.12 eV. Another is lower in r²SCAN-D4."]}, "structures": [{"species": "Zr(NEt2)2", "spin": "singlet", "⟨S²⟩_in_ωB97M-V": 0.55, "spins_relaxed": ["singlet", "triplet"], "electronic_energies_of_other_low_spins_over_this_one_eV": {"triplet": {"ωB97M-V": 0.14, "PBE0-D3(BJ)": -0.01, "r²SCAN-D4": -0.04, "B2GP-PLYP-D3(BJ)": 0.04}}, "starts_relaxed": {"by the learned potential": 98, "by DFT": 4}, "in_ωB97X-D3(BJ)": {"parts": [{"part": "Zr", "count": 1, "Hirshfeld_charge_e": 0.25, "Hirshfeld_spin": -0.07}, {"part": "NEt2", "count": 2, "distances_Å": {"Zr–N": 2.01}, "Hirshfeld_charge_e": -0.13, "Hirshfeld_spin": 0.03}], "angles_degrees": {"N–Zr–N": [127]}, "zero_point_energy_eV": 7.567, "atoms_Å": "Zr 0.000 0.000 0.000; C 0.374 3.266 1.969; C 0.556 1.750 2.043; N -0.612 0.969 1.651; C -1.762 1.033 2.535; C -1.558 0.301 3.862; H 0.071 3.569 0.954; H -0.401 3.611 2.670; H 1.312 3.785 2.226; H 0.923 1.457 3.044; H 1.401 1.478 1.360; H -2.044 2.084 2.729; H -2.616 0.586 2.003; H -0.739 0.742 4.451; H -2.471 0.347 4.477; H -1.312 -0.758 3.681; C -3.078 -1.735 0.262; C -2.217 -2.213 -0.897; N -0.981 -1.463 -0.974; C -0.044 -1.909 -1.996; C -0.486 -1.658 -3.438; H -4.010 -2.317 0.328; H -2.540 -1.839 1.219; H -3.347 -0.674 0.133; H -1.992 -3.292 -0.777; H -2.793 -2.120 -1.838; H 0.208 -2.978 -1.855; H 0.927 -1.373 -1.841; H -1.401 -2.221 -3.678; H -0.694 -0.588 -3.598; H 0.296 -1.974 -4.148"}}, {"species": "Zr(NEt2)2⁺", "spin": "doublet", "⟨S²⟩_in_ωB97M-V": 0.75, "starts_relaxed": {"by the learned potential": 32, "by DFT": 3}, "in_ωB97X-D3(BJ)": {"parts": [{"part": "Zr", "count": 1, "Hirshfeld_charge_e": 0.63, "Hirshfeld_spin": 0.92}, {"part": "NEt2", "count": 2, "distances_Å": {"Zr–N": 1.973}, "Hirshfeld_charge_e": 0.18, "Hirshfeld_spin": 0.04}], "angles_degrees": {"N–Zr–N": [121]}, "zero_point_energy_eV": 7.594, "atoms_Å": "Zr 0.000 0.000 0.000; C -3.637 1.476 1.462; C -2.900 0.146 1.328; N -1.446 0.280 1.312; C -0.819 0.705 2.565; C 0.713 0.730 2.422; H -3.355 2.163 0.649; H -3.423 1.970 2.422; H -4.724 1.312 1.413; H -3.189 -0.539 2.145; H -3.198 -0.349 0.388; H -1.155 1.712 2.861; H -1.084 0.009 3.381; H 1.062 1.480 1.673; H 1.140 -0.277 2.203; H 1.198 1.037 3.358; C -1.921 0.244 -3.713; C -1.579 -0.802 -2.657; N -0.389 -0.478 -1.874; C 0.890 -0.523 -2.586; C 2.055 -0.233 -1.624; H -1.136 0.328 -4.480; H -2.853 -0.031 -4.229; H -2.062 1.234 -3.252; H -1.440 -1.793 -3.126; H -2.422 -0.908 -1.954; H 0.921 0.219 -3.401; H 1.043 -1.520 -3.034; H 3.021 -0.272 -2.143; H 2.141 -0.994 -0.814; H 2.014 0.798 -1.198"}}, {"species": "Zr(NEt2)2⁻", "spin": "doublet", "⟨S²⟩_in_ωB97M-V": 0.77, "spins_relaxed": ["doublet", "quartet"], "electronic_energies_of_other_low_spins_over_this_one_eV": {"quartet": {"ωB97M-V": 0.54, "PBE0-D3(BJ)": 0.26, "r²SCAN-D4": 0.19, "B2GP-PLYP-D3(BJ)": 0.43}}, "starts_relaxed": {"by the learned potential": 64, "by DFT": 6}, "in_ωB97X-D3(BJ)": {"parts": [{"part": "Zr", "count": 1, "Hirshfeld_charge_e": -0.17, "Hirshfeld_spin": 0.96}, {"part": "NEt2", "count": 2, "distances_Å": {"Zr–N": 2.073}, "Hirshfeld_charge_e": -0.42, "Hirshfeld_spin": 0.02}], "angles_degrees": {"N–Zr–N": [131]}, "zero_point_energy_eV": 7.506, "atoms_Å": "Zr 0.000 0.000 0.000; C 1.032 3.514 1.545; C 0.580 2.090 1.886; N -0.582 1.620 1.155; C -1.819 2.319 1.401; C -2.367 2.162 2.825; H 1.208 3.606 0.462; H 0.275 4.262 1.832; H 1.968 3.766 2.076; H 0.452 1.998 2.985; H 1.425 1.403 1.650; H -1.732 3.403 1.171; H -2.568 1.927 0.693; H -1.690 2.604 3.574; H -3.348 2.659 2.928; H -2.484 1.093 3.068; C -3.372 -0.427 -0.991; C -2.457 -1.476 -1.613; N -1.090 -1.292 -1.205; C -0.180 -2.324 -1.654; C 0.075 -2.366 -3.165; H -4.421 -0.581 -1.297; H -3.316 -0.468 0.109; H -3.064 0.585 -1.303; H -2.816 -2.490 -1.322; H -2.570 -1.426 -2.718; H -0.513 -3.329 -1.308; H 0.803 -2.162 -1.153; H -0.846 -2.591 -3.728; H 0.456 -1.391 -3.510; H 0.821 -3.142 -3.417"}}], "notes_on_the_results": {"doubts": ["The methods disagree on the spin of Zr(NEt2)2: the triplet is lower in r²SCAN-D4, by up to 0.04 eV. The relaxed Zr(NEt2)2 is taken as the singlet in every method.", "In ωB97M-V, Zr(NEt2)2 is a mixture of spins (⟨S²⟩ is 0.55, against 0.00 for a pure singlet), and no energy is corrected for that.", "In the reference determinant of B2GP-PLYP-D3(BJ), Zr(NEt2)2⁻ is a mixture of spins (⟨S²⟩ is 1.08, against 0.75 for a pure doublet), which makes B2GP-PLYP-D3(BJ) less sure.", "The methods disagree on the spin of Zr(NEt2): the quartet is lower in PBE0-D3(BJ) and r²SCAN-D4, by up to 0.11 eV. The relaxed Zr(NEt2) is taken as the doublet in every method.", "In the reference determinant of B2GP-PLYP-D3(BJ), Zr(NEt2)⁻ is a mixture of spins (⟨S²⟩ is 2.21, against 2.00 for a pure triplet), which makes B2GP-PLYP-D3(BJ) less sure.", "In B2GP-PLYP-D3(BJ), Zr(NEt2)⁻ slid away from the electronic state that it started in.", "In the reference determinant of B2GP-PLYP-D3(BJ), Zr(NEt2)2⁻ at the neutral's structure is a mixture of spins (⟨S²⟩ is 1.21, against 0.75 for a pure doublet), which makes B2GP-PLYP-D3(BJ) less sure."]}, "run_times": ["search over shapes, conformers and spins, with the learned potential OrbMol-v2, 2 runs (16 to 31 atoms): 68 to 358 s each on 4 vCPUs (AMD EPYC).", "ωB97X-D3(BJ) relaxations of a neutral species, with its vibrations, and its single points in four functionals and with spin–orbit coupling, and its ions at that structure, its Hartree–Fock orbitals and its dipole in small fields, in PySCF (31 atoms): 6,326 s on 16 vCPUs (AMD EPYC).", "search over the ions' shapes, conformers and spins, with the learned potential OrbMol-v2, 3 runs (15 to 31 atoms): 97 to 277 s each on 4 vCPUs (AMD EPYC).", "ωB97X-D3(BJ) relaxations of a cation, with its vibrations, and its single points in four functionals and with spin–orbit coupling, in PySCF (31 atoms): 2,889 s on 16 vCPUs (AMD EPYC).", "ωB97X-D3(BJ) relaxations of an anion, with its vibrations, and its single points in four functionals and with spin–orbit coupling, in PySCF (31 atoms): 15,000 s on 16 vCPUs (Intel Xeon).", "ωB97X-D3(BJ) relaxations of a neutral species, with its vibrations, and its single points in four functionals and with spin–orbit coupling, and its ions at that structure, its Hartree–Fock orbitals and its dipole in small fields, in PySCF (16 atoms): 2,222 s on 8 vCPUs (AMD EPYC).", "ωB97X-D3(BJ) relaxations of a cation, with its vibrations, and its single points in four functionals and with spin–orbit coupling, in PySCF (16 atoms): 1,210 s on 8 vCPUs (AMD EPYC).", "ωB97X-D3(BJ) relaxations of an anion, with its vibrations, and its single points in four functionals and with spin–orbit coupling, in PySCF (16 atoms): 2,068 s on 8 vCPUs (Intel Xeon).", "ωB97X-D3(BJ) relaxations of a neutral species, with its vibrations, and its single points in four functionals and with spin–orbit coupling, and its ions at that structure, its Hartree–Fock orbitals and its dipole in small fields, in PySCF (15 atoms): 705 s on 4 vCPUs (AMD EPYC).", "ωB97X-D3(BJ) relaxations of a cation, with its vibrations, and its single points in four functionals and with spin–orbit coupling, in PySCF (15 atoms): 371 s on 4 vCPUs (AMD EPYC).", "ωB97X-D3(BJ) relaxations of an anion, with its vibrations, and its single points in four functionals and with spin–orbit coupling, in PySCF (15 atoms): 432 s on 4 vCPUs (AMD EPYC).", "a repeat of two charges' ωB97M-V single points, for the orbital between them, in PySCF, 2 runs (31 atoms): 693 to 695 s each on 16 vCPUs (AMD EPYC)."]}